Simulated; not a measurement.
{"material": "amorphous Sc₀.₉Zr₀.₁O₁.₅₅ on Si", "family": "amorphous insulators on silicon, germanium and other cubic channels", "design": {"channel": "Si", "host": "Sc", "guest": "Zr", "share": 0.1, "nitrogen": 0}, "what": "one periodic stack of amorphous Sc₀.₉Zr₀.₁O₁.₅₅ and Si(001), with two interfaces", "formula": "Sc42Zr5O89Si88", "method": "A stack is periodic, with two abrupt interfaces on Si(001), and has no native oxide, interlayer, hydrogen or fixed charge. The insulator has just enough extra anions to take the electrons of the faces' cut bonds. The insulator was melted and quenched between the faces by the learned potential PET-MAD, with every mass set to 25 u, under restraints that keep the channel whole, its back bonds free of anions, the anions apart and the film unpolarised. Then r²SCAN relaxed it for up to about eight steps at one k-point, with the channel's inner planes held, and lined up the two sides by the potentials at their atoms. The insulator's edges are medians over 6 cells of the glass alone, which PET-MAD quenched and r²SCAN relaxed. They are from PBE0 with 1/ε∞ of exact exchange, in one snapshot of PET-MAD's zero-point and 300 K vibrations. The channel's edges are HSE06's at r²SCAN's lattice, with the valence edge raised as spin–orbit coupling raises r²SCAN's. The code is our DFT code, but for the channel's lattice and spin–orbit shift and the glass's ε∞, which are VASP's.", "check_against_measurements": {"summary": "This method failed its check, against internal photoemission from one group on 12 channels and photoemission from seven groups on silicon. Between channels, a change in the insulator's conduction edge over the channel's valence edge was 0.68 eV off (root mean square), where 0.5 was allowed and predicting no change gives 0.70. A change of insulator was 0.69 eV off for electrons, against 0.64, and 0.87 for holes, against 0.92. Without silica, both were about twice as far off as predicting no change. Against internal photoemission, the conduction edges of insulators other than silica lay 0.5 eV too low on silicon, on average, and 0.5 eV too high on germanium. Barriers for holes were 0.7 eV too high on average, and Al₂O₃'s and HfO₂'s on silicon 0.9 to 2.3 eV too high. Nine of the alloy channels weren't compared, SiGe among them. The channel's gap, which the barrier for electrons subtracts, is unchecked, as are the density, the permittivity and the bonds.", "properties": {}}, "caveats": ["The potential feels no long-range field, and it sets where the ions near the interface end up, and so the interface's dipole. Melting eight pairs again in r²SCAN moved their mean barriers by up to 0.7 eV, and the standard errors leave that out.", "A stack has a gap if r²SCAN gives it over 0.3 eV at its one k-point. The others are averaged in, and the mean is unsound if they are the majority.", "By our own rule, a cell is partly crystallised if its cations' strongest Bragg peak is over half a perfect crystal's. Glassy ones have 0.15 to 0.4 of it, and some lie between.", "The hybrid's gaps of these glasses can miss those of real films by about 2 eV either way. Silica's is 9.9 eV against a measured 8.9 (Afanas'ev and Stesmans, 2000)."], "against_photoemission": "This very pair wasn't compared. In the check's Sc₂O₃ on Si, the insulator's conduction edge over the channel's valence edge is 0.33 eV below one group's measured value, and the barrier for holes is 0.51 eV above what follows from that group's gap of the insulator. This design may miss by another amount.", "this_stack": {"electron_barrier_ev": 1.643, "hole_barrier_ev": 3.064, "r2scan_gap_at_one_k_point_ev": 1.196}, "mean_of_all_stacks": {"electron_barrier_ev": 1.635, "hole_barrier_ev": 3.072, "percent_with_a_gap": 100.0}, "partly_crystallised": false, "strongest_bragg_peak_of_the_cations": 0.252, "mean_atom_of_the_channel_faces": {"bonds_to_insulator_anions": 2.0, "bonds_to_insulator_cations": 0.0, "bonds_along_the_face": 0.0, "share_with_under_four_bonds": 0.0}, "largest_force_left_ev_angstrom": 0.06, "quench_ps": 13.8, "structure_from_learned_potential": {"lattice_angstrom": [[10.88, 0.0, 0.0], [0.0, 10.88, 0.0], [0.0, 0.0, 31.738]], "sites_fractional": [["Si", 0.0229, 0.0263, 0.4316], ["Si", 0.2387, 0.2264, 0.4325], ["Si", 0.0229, 0.5101, 0.4242], ["Si", 0.233, 0.7238, 0.4295], ["Si", 0.5189, 0.0162, 0.4329], ["Si", 0.7279, 0.2231, 0.4326], ["Si", 0.5205, 0.5223, 0.4325], ["Si", 0.735, 0.7334, 0.425], ["Si", 0.134, 0.3666, 0.3858], ["Si", 0.378, 0.1213, 0.3881], ["Si", 0.1267, 0.8764, 0.3893], ["Si", 0.3784, 0.6225, 0.3869], ["Si", 0.6245, 0.3727, 0.3901], ["Si", 0.8755, 0.1254, 0.3881], ["Si", 0.6244, 0.8788, 0.3862], ["Si", 0.8762, 0.6206, 0.3846], ["Si", 0.9985, 0.2499, 0.3436], ["Si", 0.252, 0.998, 0.3443], ["Si", 0.0014, 0.753, 0.3439], ["Si", 0.2528, 0.4986, 0.3432], ["Si", 0.4986, 0.2515, 0.3448], ["Si", 0.7528, 0.0008, 0.3435], ["Si", 0.4993, 0.7518, 0.3435], ["Si", 0.7475, 0.4948, 0.3437], ["Si", 0.125, 0.125, 0.2999], ["Si", 0.375, 0.375, 0.2999], ["Si", 0.125, 0.625, 0.2999], ["Si", 0.375, 0.875, 0.2999], ["Si", 0.625, 0.125, 0.2999], ["Si", 0.875, 0.375, 0.2999], ["Si", 0.625, 0.625, 0.2999], ["Si", 0.875, 0.875, 0.2999], ["Si", 0.0, 0.0, 0.2571], ["Si", 0.25, 0.25, 0.2571], ["Si", 0.0, 0.5, 0.2571], ["Si", 0.25, 0.75, 0.2571], ["Si", 0.5, 0.0, 0.2571], ["Si", 0.75, 0.25, 0.2571], ["Si", 0.5, 0.5, 0.2571], ["Si", 0.75, 0.75, 0.2571], ["Si", 0.125, 0.375, 0.2142], ["Si", 0.375, 0.125, 0.2142], ["Si", 0.125, 0.875, 0.2142], ["Si", 0.375, 0.625, 0.2142], ["Si", 0.625, 0.375, 0.2142], ["Si", 0.875, 0.125, 0.2142], ["Si", 0.625, 0.875, 0.2142], ["Si", 0.875, 0.625, 0.2142], ["Si", 0.0, 0.25, 0.1714], ["Si", 0.25, 0.0, 0.1714], ["Si", 0.0, 0.75, 0.1714], ["Si", 0.25, 0.5, 0.1714], ["Si", 0.5, 0.25, 0.1714], ["Si", 0.75, 0.0, 0.1714], ["Si", 0.5, 0.75, 0.1714], ["Si", 0.75, 0.5, 0.1714], ["Si", 0.125, 0.125, 0.1285], ["Si", 0.375, 0.375, 0.1285], ["Si", 0.125, 0.625, 0.1285], ["Si", 0.375, 0.875, 0.1285], ["Si", 0.625, 0.125, 0.1285], ["Si", 0.875, 0.375, 0.1285], ["Si", 0.625, 0.625, 0.1285], ["Si", 0.875, 0.875, 0.1285], ["Si", 0.0022, 0.9967, 0.0855], ["Si", 0.2539, 0.2513, 0.0869], ["Si", 0.0019, 0.4976, 0.0859], ["Si", 0.2527, 0.7482, 0.0838], ["Si", 0.5032, 0.0019, 0.0833], ["Si", 0.752, 0.2483, 0.0835], ["Si", 0.4962, 0.5059, 0.085], ["Si", 0.7434, 0.7554, 0.0855], ["Si", 0.1311, 0.3735, 0.0434], ["Si", 0.3831, 0.1375, 0.0425], ["Si", 0.1281, 0.8725, 0.0413], ["Si", 0.3799, 0.6329, 0.0373], ["Si", 0.6233, 0.3816, 0.0437], ["Si", 0.8811, 0.1193, 0.0408], ["Si", 0.6286, 0.8822, 0.0374], ["Si", 0.8707, 0.6241, 0.0469], ["Si", 0.0341, 0.221, 0.0014], ["Si", 0.2431, 0.0233, 0.0041], ["Si", 0.9799, 0.7541, 0.003], ["Si", 0.2707, 0.4803, 0.999], ["Si", 0.4884, 0.2839, 0.9968], ["Si", 0.7871, 0.9742, 0.9941], ["Si", 0.5274, 0.7422, 0.9911], ["Si", 0.7268, 0.5264, 0.0024], ["O", 0.5053, 0.7399, 0.5422], ["O", 0.9619, 0.2754, 0.5592], ["O", 0.694, 0.898, 0.772], ["O", 0.5007, 0.7849, 0.9423], ["O", 0.2693, 0.5734, 0.8729], ["O", 0.6783, 0.158, 0.7268], ["Sc", 0.6017, 0.4779, 0.8153], ["O", 0.7342, 0.4727, 0.6058], ["O", 0.7426, 0.4801, 0.8618], ["O", 0.9501, 0.5006, 0.8127], ["O", 0.7663, 0.0304, 0.8415], ["Sc", 0.8601, 0.3388, 0.8355], ["O", 0.6239, 0.1192, 0.4459], ["O", 0.9836, 0.4652, 0.642], ["O", 0.6468, 0.7851, 0.6303], ["O", 0.4969, 0.1179, 0.8141], ["O", 0.5126, 0.3684, 0.775], ["O", 0.2723, 0.026, 0.8747], ["O", 0.285, 0.8385, 0.5721], ["Sc", 0.7326, 0.1261, 0.6681], ["O", 0.5, 0.2993, 0.5622], ["Sc", 0.3816, 0.3776, 0.5184], ["O", 0.6359, 0.6374, 0.9882], ["O", 0.1628, 0.6186, 0.8009], ["O", 0.6237, 0.6358, 0.4434], ["O", 0.604, 0.719, 0.7215], ["O", 0.137, 0.1195, 0.9867], ["O", 0.0974, 0.8417, 0.6527], ["O", 0.7794, 0.4682, 0.9573], ["Sc", 0.8818, 0.6122, 0.8587], ["Sc", 0.9682, 0.4645, 0.9518], ["O", 0.8618, 0.2435, 0.6497], ["Sc", 0.1139, 0.5813, 0.5099], ["O", 0.4013, 0.7693, 0.6637], ["Sc", 0.6635, 0.0973, 0.7899], ["Sc", 0.8195, 0.8681, 0.8182], ["O", 0.5332, 0.5389, 0.9124], ["Sc", 0.2849, 0.5059, 0.6344], ["O", 0.2231, 0.8463, 0.8167], ["O", 0.2516, 0.3933, 0.7918], ["Sc", 0.5771, 0.1297, 0.5835], ["Sc", 0.7713, 0.7927, 0.7171], ["O", 0.7478, 0.5313, 0.5228], ["O", 0.9908, 0.4641, 0.4719], ["Sc", 0.5043, 0.5991, 0.6848], ["O", 0.4625, 0.5457, 0.6208], ["Sc", 0.9311, 0.1268, 0.595], ["O", 0.9653, 0.9425, 0.5735], ["Sc", 0.3239, 0.8296, 0.7177], ["O", 0.7408, 0.7418, 0.8587], ["Sc", 0.5734, 0.3956, 0.6159], ["O", 0.1513, 0.8931, 0.7311], ["Sc", 0.078, 0.4033, 0.5847], ["O", 0.9237, 0.722, 0.6142], ["O", 0.0584, 0.1142, 0.6402], ["O", 0.4614, 0.9556, 0.4749], ["Sc", 0.3773, 0.8463, 0.5163], ["O", 0.3766, 0.3807, 0.9807], ["O", 0.5085, 0.3579, 0.8634], ["O", 0.2501, 0.148, 0.8039], ["O", 0.791, 0.2642, 0.8908], ["O", 0.3328, 0.9743, 0.9683], ["O", 0.5614, 0.2702, 0.9523], ["Sc", 0.1289, 0.2473, 0.7693], ["O", 0.5938, 0.2145, 0.6368], ["Sc", 0.838, 0.0881, 0.896], ["O", 0.0532, 0.7447, 0.5299], ["Sc", 0.1598, 0.1722, 0.8649], ["Sc", 0.3583, 0.9932, 0.8155], ["O", 0.9654, 0.9733, 0.4742], ["O", 0.3584, 0.6875, 0.7572], ["O", 0.2556, 0.3254, 0.8753], ["Sc", 0.1368, 0.4581, 0.8377], ["Zr", 0.04, 0.2869, 0.6755], ["O", 0.0493, 0.1492, 0.7219], ["Sc", 0.5419, 0.7799, 0.7754], ["O", 0.1867, 0.3466, 0.633], ["O", 0.4736, 0.4875, 0.4793], ["O", 0.8853, 0.8603, 0.9859], ["O", 0.8877, 0.7402, 0.7688], ["Sc", 0.8688, 0.3899, 0.5135], ["O", 0.1246, 0.3789, 0.7232], ["Sc", 0.363, 0.4473, 0.9065], ["Zr", 0.0809, 0.7809, 0.7754], ["Sc", 0.9128, 0.8544, 0.5161], ["O", 0.7576, 0.0281, 0.9483], ["O", 0.8657, 0.3833, 0.7193], ["O", 0.4896, 0.9752, 0.5884], ["Sc", 0.1318, 0.6546, 0.9129], ["O", 0.6212, 0.4449, 0.6825], ["O", 0.9967, 0.9136, 0.8111], ["Sc", 0.808, 0.457, 0.6644], ["O", 0.5135, 0.638, 0.8233], ["Sc", 0.6768, 0.345, 0.7402], ["O", 0.0828, 0.638, 0.7247], ["O", 0.0413, 0.2785, 0.8262], ["Sc", 0.8931, 0.5454, 0.7517], ["O", 0.449, 0.839, 0.8562], ["O", 0.8469, 0.6306, 0.6923], ["O", 0.0075, 0.7406, 0.8727], ["Sc", 0.0367, 0.9883, 0.6865], ["O", 0.785, 0.2778, 0.4753], ["O", 0.2164, 0.5153, 0.9523], ["Sc", 0.3235, 0.692, 0.8248], ["O", 0.3011, 0.2787, 0.4747], ["O", 0.9802, 0.5192, 0.5498], ["O", 0.0081, 0.5005, 0.8936], ["Sc", 0.4008, 0.2809, 0.8153], ["Sc", 0.5708, 0.708, 0.8828], ["O", 0.7525, 0.0551, 0.6013], ["O", 0.1253, 0.6166, 0.4412], ["O", 0.338, 0.5217, 0.693], ["Sc", 0.835, 0.6004, 0.5766], ["Sc", 0.103, 0.9032, 0.8659], ["O", 0.0196, 0.0612, 0.887], ["Zr", 0.1123, 0.8063, 0.5912], ["O", 0.2259, 0.4621, 0.5428], ["O", 0.7378, 0.2709, 0.7987], ["O", 0.0164, 0.6558, 0.9657], ["Sc", 0.8013, 0.8668, 0.6109], ["O", 0.1295, 0.1274, 0.4442], ["O", 0.9894, 0.2896, 0.9591], ["O", 0.2773, 0.7445, 0.478], ["O", 0.8432, 0.9386, 0.6787], ["O", 0.7721, 0.7711, 0.5524], ["Sc", 0.6573, 0.6804, 0.5103], ["Sc", 0.2292, 0.5257, 0.7444], ["Zr", 0.6478, 0.3797, 0.9085], ["O", 0.783, 0.7786, 0.4711], ["O", 0.1594, 0.6278, 0.6153], ["O", 0.2137, 0.8105, 0.9104], ["Sc", 0.0235, 0.6494, 0.6633], ["Sc", 0.3645, 0.9041, 0.9132], ["O", 0.7203, 0.5153, 0.7705], ["Zr", 0.4803, 0.8027, 0.6063], ["O", 0.4272, 0.9175, 0.7598]]}, "structure_after_r2scan": {"lattice_angstrom": [[10.88, 0.0, 0.0], [0.0, 10.88, 0.0], [0.0, 0.0, 31.738]], "sites_fractional": [["Si", 0.0202, 0.0243, 0.4306], ["Si", 0.2341, 0.2253, 0.4315], ["Si", 0.0221, 0.5117, 0.4241], ["Si", 0.2303, 0.7266, 0.4299], ["Si", 0.5183, 0.0144, 0.4319], ["Si", 0.7249, 0.2229, 0.4307], ["Si", 0.5146, 0.5217, 0.4315], ["Si", 0.7307, 0.7314, 0.4244], ["Si", 0.1315, 0.3674, 0.3858], ["Si", 0.3757, 0.1205, 0.3883], ["Si", 0.1244, 0.8758, 0.3889], ["Si", 0.3742, 0.6241, 0.3869], ["Si", 0.621, 0.3728, 0.3896], ["Si", 0.874, 0.1251, 0.3876], ["Si", 0.6232, 0.8776, 0.3857], ["Si", 0.8746, 0.6205, 0.3849], ["Si", 0.9977, 0.2494, 0.3432], ["Si", 0.2509, 0.9974, 0.344], ["Si", 0.0004, 0.7519, 0.3436], ["Si", 0.2514, 0.4984, 0.3429], ["Si", 0.497, 0.2499, 0.3444], ["Si", 0.7521, 0.0001, 0.3431], ["Si", 0.4982, 0.7506, 0.3431], ["Si", 0.7464, 0.4942, 0.3435], ["Si", 0.125, 0.125, 0.2999], ["Si", 0.375, 0.375, 0.2999], ["Si", 0.125, 0.625, 0.2999], ["Si", 0.375, 0.875, 0.2999], ["Si", 0.625, 0.125, 0.2999], ["Si", 0.875, 0.375, 0.2999], ["Si", 0.625, 0.625, 0.2999], ["Si", 0.875, 0.875, 0.2999], ["Si", 0.0, 0.0, 0.2571], ["Si", 0.25, 0.25, 0.2571], ["Si", 0.0, 0.5, 0.2571], ["Si", 0.25, 0.75, 0.2571], ["Si", 0.5, 0.0, 0.2571], ["Si", 0.75, 0.25, 0.2571], ["Si", 0.5, 0.5, 0.2571], ["Si", 0.75, 0.75, 0.2571], ["Si", 0.125, 0.375, 0.2142], ["Si", 0.375, 0.125, 0.2142], ["Si", 0.125, 0.875, 0.2142], ["Si", 0.375, 0.625, 0.2142], ["Si", 0.625, 0.375, 0.2142], ["Si", 0.875, 0.125, 0.2142], ["Si", 0.625, 0.875, 0.2142], ["Si", 0.875, 0.625, 0.2142], ["Si", 0.0, 0.25, 0.1714], ["Si", 0.25, 0.0, 0.1714], ["Si", 0.0, 0.75, 0.1714], ["Si", 0.25, 0.5, 0.1714], ["Si", 0.5, 0.25, 0.1714], ["Si", 0.75, 0.0, 0.1714], ["Si", 0.5, 0.75, 0.1714], ["Si", 0.75, 0.5, 0.1714], ["Si", 0.125, 0.125, 0.1285], ["Si", 0.375, 0.375, 0.1285], ["Si", 0.125, 0.625, 0.1285], ["Si", 0.375, 0.875, 0.1285], ["Si", 0.625, 0.125, 0.1285], ["Si", 0.875, 0.375, 0.1285], ["Si", 0.625, 0.625, 0.1285], ["Si", 0.875, 0.875, 0.1285], ["Si", 0.0017, 0.9963, 0.0853], ["Si", 0.2529, 0.2519, 0.0868], ["Si", 0.0003, 0.4982, 0.086], ["Si", 0.2516, 0.7488, 0.0837], ["Si", 0.5025, 0.0018, 0.0836], ["Si", 0.7517, 0.2482, 0.0836], ["Si", 0.4956, 0.5058, 0.0849], ["Si", 0.7419, 0.7547, 0.0854], ["Si", 0.1261, 0.3726, 0.0432], ["Si", 0.3809, 0.1358, 0.0428], ["Si", 0.1259, 0.8713, 0.0408], ["Si", 0.3767, 0.6308, 0.0369], ["Si", 0.6216, 0.3801, 0.0434], ["Si", 0.878, 0.1176, 0.0407], ["Si", 0.6249, 0.8799, 0.0371], ["Si", 0.8676, 0.6218, 0.0465], ["Si", 0.0298, 0.219, 0.0012], ["Si", 0.2399, 0.024, 0.0041], ["Si", 0.9758, 0.7529, 0.0031], ["Si", 0.2663, 0.478, 0.9993], ["Si", 0.4838, 0.2826, 0.9976], ["Si", 0.7836, 0.9711, 0.9948], ["Si", 0.5231, 0.7389, 0.9912], ["Si", 0.7225, 0.5253, 0.0014], ["O", 0.4932, 0.7351, 0.542], ["O", 0.9464, 0.2732, 0.5593], ["O", 0.6766, 0.8918, 0.771], ["O", 0.4913, 0.7813, 0.9423], ["O", 0.2602, 0.5676, 0.8722], ["O", 0.6606, 0.1529, 0.7259], ["Sc", 0.588, 0.4739, 0.8159], ["O", 0.7171, 0.4704, 0.6053], ["O", 0.7319, 0.4724, 0.8607], ["O", 0.9381, 0.4969, 0.8128], ["O", 0.7499, 0.0223, 0.8413], ["Sc", 0.8465, 0.3322, 0.8345], ["O", 0.6225, 0.1183, 0.4446], ["O", 0.9645, 0.4626, 0.6412], ["O", 0.6302, 0.7881, 0.6299], ["O", 0.482, 0.1116, 0.8135], ["O", 0.499, 0.3638, 0.7756], ["O", 0.257, 0.0197, 0.8741], ["O", 0.2705, 0.8309, 0.5726], ["Sc", 0.7136, 0.1197, 0.6673], ["O", 0.4879, 0.296, 0.5617], ["Sc", 0.3729, 0.3776, 0.5177], ["O", 0.6334, 0.6363, 0.9858], ["O", 0.1515, 0.611, 0.8004], ["O", 0.6185, 0.6344, 0.4423], ["O", 0.5897, 0.71, 0.7207], ["O", 0.1347, 0.1204, 0.986], ["O", 0.0843, 0.8381, 0.6531], ["O", 0.7731, 0.4651, 0.9561], ["Sc", 0.8718, 0.6036, 0.8605], ["Sc", 0.9637, 0.4609, 0.9537], ["O", 0.8413, 0.2395, 0.6494], ["Sc", 0.1044, 0.579, 0.5108], ["O", 0.3869, 0.7645, 0.6634], ["Sc", 0.6491, 0.0903, 0.7895], ["Sc", 0.8024, 0.8601, 0.8178], ["O", 0.5234, 0.5356, 0.9106], ["Sc", 0.2698, 0.5019, 0.6321], ["O", 0.2081, 0.8398, 0.8167], ["O", 0.2386, 0.386, 0.7911], ["Sc", 0.5598, 0.1241, 0.5819], ["Sc", 0.755, 0.7875, 0.7165], ["O", 0.7385, 0.53, 0.5218], ["O", 0.9868, 0.465, 0.4718], ["Sc", 0.4853, 0.5935, 0.6845], ["O", 0.4488, 0.5428, 0.6205], ["Sc", 0.9136, 0.1241, 0.5945], ["O", 0.9514, 0.9402, 0.5734], ["Sc", 0.3031, 0.8233, 0.7168], ["O", 0.7303, 0.7342, 0.8597], ["Sc", 0.5582, 0.3899, 0.6161], ["O", 0.1309, 0.8868, 0.7322], ["Sc", 0.0628, 0.3987, 0.5848], ["O", 0.9088, 0.72, 0.6144], ["O", 0.0383, 0.1117, 0.6404], ["O", 0.4642, 0.9546, 0.4748], ["Sc", 0.373, 0.8548, 0.5176], ["O", 0.3718, 0.3782, 0.9811], ["O", 0.4978, 0.3522, 0.8636], ["O", 0.235, 0.1418, 0.8045], ["O", 0.7779, 0.2574, 0.8895], ["O", 0.3278, 0.9785, 0.9671], ["O", 0.5541, 0.2664, 0.9525], ["Sc", 0.1149, 0.2413, 0.7695], ["O", 0.5736, 0.2055, 0.636], ["Sc", 0.8236, 0.0816, 0.8957], ["O", 0.0403, 0.7418, 0.5301], ["Sc", 0.1461, 0.1674, 0.8656], ["Sc", 0.3426, 0.9875, 0.8151], ["O", 0.9624, 0.9696, 0.4732], ["O", 0.3441, 0.6815, 0.7556], ["O", 0.2464, 0.3201, 0.8746], ["Sc", 0.1255, 0.4532, 0.8378], ["Zr", 0.0189, 0.2833, 0.6762], ["O", 0.0334, 0.1447, 0.722], ["Sc", 0.5239, 0.7746, 0.7735], ["O", 0.1679, 0.3442, 0.6338], ["O", 0.466, 0.4874, 0.4785], ["O", 0.8824, 0.8585, 0.9849], ["O", 0.871, 0.7349, 0.7678], ["Sc", 0.8607, 0.3896, 0.5123], ["O", 0.1044, 0.3747, 0.724], ["Sc", 0.3543, 0.442, 0.9066], ["Zr", 0.0644, 0.7737, 0.7763], ["Sc", 0.9023, 0.8538, 0.515], ["O", 0.7492, 0.0245, 0.9491], ["O", 0.85, 0.3781, 0.7182], ["O", 0.4726, 0.9671, 0.5814], ["Sc", 0.125, 0.6493, 0.9132], ["O", 0.6033, 0.4378, 0.682], ["O", 0.9795, 0.9054, 0.8121], ["Sc", 0.7899, 0.4552, 0.6642], ["O", 0.501, 0.6356, 0.8221], ["Sc", 0.66, 0.339, 0.7401], ["O", 0.0667, 0.632, 0.7246], ["O", 0.0289, 0.2746, 0.8264], ["Sc", 0.8791, 0.5392, 0.7515], ["O", 0.4334, 0.834, 0.8556], ["O", 0.8308, 0.6258, 0.6919], ["O", 0.0023, 0.7296, 0.8709], ["Sc", 0.0182, 0.9837, 0.6865], ["O", 0.7806, 0.2777, 0.4737], ["O", 0.2118, 0.5116, 0.9522], ["Sc", 0.311, 0.6865, 0.8244], ["O", 0.2945, 0.2774, 0.4746], ["O", 0.9687, 0.5168, 0.5498], ["O", 0.0003, 0.494, 0.8946], ["Sc", 0.3875, 0.2751, 0.8164], ["Sc", 0.5581, 0.7047, 0.883], ["O", 0.7348, 0.0518, 0.5999], ["O", 0.1246, 0.6169, 0.4421], ["O", 0.3187, 0.5163, 0.6913], ["Sc", 0.8218, 0.5974, 0.576], ["Sc", 0.0901, 0.8972, 0.8665], ["O", 0.0046, 0.0562, 0.886], ["Zr", 0.0978, 0.8034, 0.5911], ["O", 0.216, 0.4591, 0.5443], ["O", 0.7259, 0.2615, 0.7974], ["O", 0.0108, 0.6542, 0.9655], ["Sc", 0.7861, 0.864, 0.6096], ["O", 0.1255, 0.1264, 0.4438], ["O", 0.9804, 0.2847, 0.9587], ["O", 0.2734, 0.7554, 0.4779], ["O", 0.8277, 0.9351, 0.6781], ["O", 0.7594, 0.7678, 0.5521], ["Sc", 0.6461, 0.679, 0.5094], ["Sc", 0.2131, 0.5184, 0.7439], ["Zr", 0.6401, 0.3746, 0.9089], ["O", 0.775, 0.7769, 0.4711], ["O", 0.1425, 0.6232, 0.615], ["O", 0.2011, 0.808, 0.9117], ["Sc", 0.008, 0.6454, 0.6631], ["Sc", 0.3527, 0.9012, 0.9132], ["O", 0.708, 0.5065, 0.7707], ["Zr", 0.4641, 0.7964, 0.6052], ["O", 0.4077, 0.9117, 0.7583]]}, "definitions": "The barrier for holes is the channel's valence edge less the insulator's, and that for electrons is the insulator's conduction edge less the channel's. By our own rule, the glass's valence edge passes over one filled level for every 20 anions, which in oxides usually puts it 0.2 to 0.7 eV under the highest, and with nitrogen can put it further. Its conduction edge passes over up to as many empty levels that are spread over fewer than ten atoms.", "run_times": ["r²SCAN and HSE06 on the channel's crystal in our DFT code (8 atoms): 26 s on 16 vCPUs (Intel Xeon).", "melt, quench and vibrations of the glass with PET-MAD, 6 runs (102 atoms): 2,577 to 2,705 s each on 4 vCPUs (AMD EPYC).", "r²SCAN relaxation of the glass in our DFT code, 6 runs (102 atoms): 102 to 229 s each on 16 vCPUs (AMD EPYC, Intel Xeon).", "levels of the glass in our DFT code, once with HSE06 and twice with dielectric-dependent PBE0, 6 runs (102 atoms): 208 to 728 s each on 16 vCPUs (AMD EPYC, Intel Xeon).", "melt and quench of the insulator on the channel with PET-MAD, 10 runs (224 atoms): 572 to 1,196 s each on 16 vCPUs (AMD EPYC, Intel Xeon).", "r²SCAN relaxation of the stack in our DFT code, 10 runs (224 atoms): 102 to 228 s each on 16 vCPUs (AMD EPYC, Intel Xeon)."]}